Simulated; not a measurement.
{"reaction": "[WO₂(OH)₂(H₂O)₂] + H₃PO₄ ⇌ [WO₂(H₂PO₄)(OH)(H₂O)₂] + H₂O", "what": "Exchange of hydroxide, oxide or water for H₃PO₄, to give W(VI) with 1 × phosphate, at a net charge of 0", "ligand": {"name": "phosphate", "as_a_neutral_molecule": "H₃PO₄", "SMILES_without_its_movable_protons,_and_with_its_donors_numbered": "[O-:1]P([O-:2])([O-:3])=[O:4]"}, "about": "An equilibrium in water at 25 °C and infinite dilution, of the sort that decides what wet etches, cleans and polishes dissolve and keep in solution. A complex here has one central atom, and is given in its lowest form found, with whatever number of bound waters that has. Ions and ligands are crossed to fill series, so many of these species would really precipitate, polymerise or react further, or form too slowly to be seen, and none of that is considered.", "series": ["Exchange of hydroxide, oxide or water for H₃PO₄, to give M(VI) with 1 × phosphate, at a net charge of 0", "Exchange of hydroxide, oxide or water for L, with a charge of 0, to give W(VI) with 1 × L, at a net charge of 0", "Exchange of hydroxide, oxide or water for H₃PO₄, to give W(VI) with n × phosphate, at a net charge of 0", "Exchange of hydroxide, oxide or water for H₃PO₄, to give W(VI) with 1 × phosphate, at a net charge of q"], "method": {"solvent": "There are two models of the water, both inside a continuum. The fuller one gives each solute 12 explicit outer waters, beyond any that are bound to its centre. The other has no outer waters. The continuum has no hydrogen bonds, and hydrates small or highly charged ions too weakly, so without outer waters a reaction that neutralises charge is often too favourable by many powers of ten.", "structures": "The learned potential OrbMol-v2, with a cheap continuum and corrections from DFT, searched the number of bound waters, the donors, the protons' places, the shape and the conformation. The lowest forms were then relaxed in B3LYP-D4 by PySCF, in C-PCM water with SMD's radii, with def2-SVP on H to F, def2-TZVP on heavier atoms (less the main groups' f functions), and diffuse functions on N, chalcogens and halogens. They were ranked by their free energy in ωB97M-V, the main method, less 8 kJ/mol for each bound water, which is our estimate of its gain from outer waters. The lowest was given outer waters, as were any close second and any likely form with one or two more bound waters, which may last only among outer ones. The lowest of those was then taken, by that method and the potential's vibrations, or by DFT's own where those were in doubt. It's used in every method. The model with no outer waters uses the form from which that cluster was begun, which needn't be its own lowest. Except under its clusters, a species is described below as it is with no outer waters.", "outer_waters": "The learned potential searched about 250 arrangements of the outer waters on that form, and B3LYP-D4 relaxed the whole of the likeliest cluster in which the solute keeps its protons and ligands. Its vibrations are from one-sided differences of DFT's forces, less the potential's estimate of their anharmonic error. A solute X has the chemical potential of X(H₂O)₁₂, less that of (H₂O)₁₂ at a twelfth of the liquid's concentration. One minimum so stands for the liquid's many arrangements. Bound waters may come off as it relaxes, which leaves more than 12 outer ones, and those further ones are subtracted at water's own chemical potential. The solute's conformation isn't searched again among the waters, so it may keep an inner hydrogen bond that they would really open. A free ligand, or an ion with only water's ligands, usually has the mean of two or three independent searches. Any CCSD(T) value with outer waters is ωB97M-V's, plus what CCSD(T) changes in the reaction without them, in which each proton is for this counted as H₃O⁺ less H₂O. There is none if a species has another form among the waters.", "free_energies": "All methods share the terms for nuclear motion: a rigid rotor with B3LYP-D4's unscaled harmonic vibrations, from differences of its forces, with Grimme's free-rotor entropy for modes under about 100 cm⁻¹. Small imaginary wavenumbers, which waters' nearly free turns often give, count as real. The terms include the spin's multiplicity and the symmetry number, which for a complex and its clusters is that of its donors on the nearest ideal polyhedron, halved if it's chiral and its ligand isn't. A linear complex has the whole molecule's, if that is larger. Other forms, conformers and orbital degeneracy aren't counted. Solutes are at 1 mol/L, and water is the pure liquid.", "stand_ins": "So it searched again, with a closed-shell element standing in for the centre, for the outer waters of [WO₂(OH)₂(H₂O)₂], and for the outer waters of [WO₂(H₂PO₄)(OH)(H₂O)₂]. DFT relaxed both results with the real element, and the second was taken if it was clearly lower or a new form.", "energies": "Final energies are single points by PySCF, in the def2-TZVPD basis with density fitting, in SMD's continuum of water at 25 °C, with SMD18's radii for Br and I and at least 2 Å for each metal. Elements past Kr have def2's scalar-relativistic core potentials, and there is no other relativity, no spin–orbit coupling and no counterpoise correction. The second continuum is C-PCM, with 1.2 times the van der Waals radii (1.32 Å for H, and at least 2.4 Å for metals) and no surface tensions. The values in a vacuum are on the same structures. There most ions with two or more negative charges don't bind their last electrons, which only the basis holds in. CCSD(T) is a composite estimate of its basis limit in a vacuum, with ωB97M-V's solvation energy added: Hartree–Fock in quadruple zeta, MP2's correlation extrapolated from triple and quadruple zeta (both by PySCF), and Psi4's DLPNO-CCSD(T) less its local MP2 in triple zeta, with its normal cut-offs, but for a tight one on pairs and looser ones on triples. The bases are jun-cc-pV(n+d)Z for H, B to F and Al to Cl, cc-pwCVnZ for the d block, and aug-cc-pwCVnZ less its highest diffuse shell for the heavier p block, with core potentials from Cu on. The d block's outer cores and the heavier p block's d shells are correlated, and other cores are frozen. On 14 small reactions of ours, the local approximation was 0.014 eV (0.6% of their mean size) from canonical CCSD(T) on average, and at most 0.04 eV (3%), and bound every complex a little too weakly. The local approximation can err more for a metal's oxo ions than for other species. On seven such reactions it was within 0.04 eV of canonical CCSD(T) for four, and off by 1.0, 2.2 and 2.3 powers of ten for the rest, the last being for HMnO₄'s pKa with no outer waters, which it puts at −2.0 against the canonical −4.3 (about 50% off).", "water": "With outer waters, a water molecule's chemical potential is the step from (H₂O)₁₂ to (H₂O)₁₃, by the means of about 16 searches of each. Without them, it's that of one molecule in the continuum, at 55.34 mol/L.", "properties": "Charges, spins and Wiberg's bond orders are of ωB97M-V's orbitals in SMD, in intrinsic atomic orbitals that are built on the free atoms' Hartree–Fock orbitals. The frontier levels are that calculation's too, where the lowest empty one is often a diffuse state, and the dipole is about the centre of mass.", "tests": "Of 464 species that were searched again with twice the starts, 13 came out over 14 kJ/mol lower with outer waters, which is 2.5 powers of ten in a constant, and 13 as much higher. The largest fall was 25 kJ/mol. Of 925 searches of outer waters on ions that had several, 1 ended over 25 kJ/mol above their middle one, or the lower of two. Such a stray is left out, but wouldn't be noticed in a complex with a ligand, which nearly always has only one. In 189 reactions with no outer waters, ωB97M-V/def2-QZVPPD was 2.9 kJ/mol from the main method on average (4.2% of their free energies' mean size). In 189 reactions with no outer waters, ωB97M-V by Psi4 was 0.9 kJ/mol from the main method on average (1.3% of their free energies' mean size).", "runs": "The runs below include those on rival forms, whose warnings needn't apply to the forms that are used."}, "results": [{"model": "with 12 outer waters", "equation": "[WO₂(OH)₂(H₂O)₂] + H₃PO₄ ⇌ [WO₂(H₂PO₄)(OH)(H₂O)₂] + H₂O", "known_error": "We found too few measured constants of this sort to check it. As a rough guide, this is the check of our binding constants. Against 553 binding constants that were measured, or follow from measured constants, ωB97M-V's values with 12 outer waters were 2.5 powers of ten off on average (50% of their mean size), with a mean error of +1.8.", "scatter": "Independent searches of one solute's outer waters scatter by about 6 kJ/mol, which here is a standard deviation of about 1.3 in the value.", "log₁₀ K of exchange": {"ωB97M-V": 1.1, "PBE0-D3(BJ)": 0.8, "r²SCAN-D4": -0.4, "CCSD(T)": 2.1}, "agreement": "The 4 methods differ in sign, and span 2.5, or 227% of ωB97M-V's value. They share the structures and the model of the water, whose errors aren't in that spread."}, {"model": "with no outer waters", "equation": "[WO₂(OH)₂(H₂O)₂] + H₃PO₄ ⇌ [WO₂(H₂PO₄)(OH)(H₂O)₂] + H₂O", "known_error": "We found too few measured constants of this sort to check it. As a rough guide, this is the check of our binding constants. Against 553 binding constants that were measured, or follow from measured constants, ωB97M-V's values with no outer waters were 9.3 powers of ten off on average (185% of their mean size), with a mean error of +9.3.", "log₁₀ K of exchange": {"ωB97M-V": 2.8, "PBE0-D3(BJ)": 2.9, "r²SCAN-D4": 2.2, "LC-ωPBE-D3(BJ)": 3.4, "CCSD(T)": 3.7}, "agreement": "The 5 methods agree in sign, and span 1.5, or 54% of ωB97M-V's value. They share the structures and the model of the water, whose errors aren't in that spread.", "in_another_continuum": {"ωB97M-V in C-PCM": 2.6}}], "free_energy's_parts_kJ_per_mol": {"ωB97M-V energy in a vacuum": -49.9, "ωB97M-V SMD solvation": 8.9, "B3LYP-D4 nuclear motion, with spin and symmetry": 25.2, "total with no outer waters": -15.9, "ωB97M-V change to the model with outer waters": 9.5, "total with 12 outer waters": -6.3}, "species": [{"species": "[WO₂(OH)₂(H₂O)₂]", "spin": "singlet", "coordination_number": 6, "shape": "distorted octahedral", "opposite_each_other": ["H₂O and O", "H₂O and O"], "bonds_to_the_centre": [{"donor": "O", "B3LYP-D4_lengths_Å": [1.736, 1.736], "ωB97M-V_bond_orders": [1.66, 1.66]}, {"donor": "OH", "B3LYP-D4_lengths_Å": [1.942, 1.942], "ωB97M-V_bond_orders": [0.75, 0.75]}, {"donor": "H₂O", "B3LYP-D4_lengths_Å": [2.368, 2.371], "ωB97M-V_bond_orders": [0.2, 0.2]}], "ωB97M-V_charges_e": {"W": 2.06, "O, on average": -0.73, "OH, on average": -0.44, "H₂O, on average": 0.14}, "most_positive_proton": {"on": "O", "ωB97M-V_charge_e": 0.435, "B3LYP-D4_bond_length_Å": 0.972}, "ωB97M-V_levels_eV": {"highest filled": -10.735, "lowest empty": 0.649}, "ωB97M-V_dipole_D": 15.81, "ωB97M-V_SMD_solvation_energy_kJ_per_mol": -199.1, "CCSD_T1_diagnostic": 0.0209, "B3LYP-D4_zero_point_energy_kJ_per_mol": 213.3, "symmetry_number": 2, "searched": {"relaxations by the learned potential": 264, "constitutions ranked by DFT": 16, "forms that DFT began to relax": 6}, "other_forms": [{"form": "[WO₂(OH)₂(H₂O)]", "spin": "singlet", "shape": "trigonal bipyramidal", "donors": {"O": 2, "OH": 2, "H₂O": 1}, "free_energy_above_it_with_no_outer_waters_kJ_per_mol": {"ωB97M-V": 1.0, "PBE0-D3(BJ)": -3.0, "r²SCAN-D4": 3.3, "LC-ωPBE-D3(BJ)": -0.4}}, {"form": "[WO₂(OH)₂]", "spin": "singlet", "shape": "tetrahedral", "donors": {"O": 2, "OH": 2}, "free_energy_above_it_with_no_outer_waters_kJ_per_mol": {"ωB97M-V": 2.8, "PBE0-D3(BJ)": -4.5, "r²SCAN-D4": 8.2, "LC-ωPBE-D3(BJ)": -1.0}}], "its_clusters_with_outer_waters": [{"hydrogen_bonds_given_to_the_outer_waters": 6, "hydrogen_bonds_taken_from_them": 5, "ωB97M-V_charge_on_them_e": 0.2, "B3LYP-D4_bonds_to_the_centre_Å": {"O": [1.749, 1.761], "OH": [1.928, 1.93], "H₂O": [2.247, 2.318]}, "ωB97M-V_chemical_potential_less_that_with_no_outer_waters_kJ_per_mol": -12.8}, {"hydrogen_bonds_given_to_the_outer_waters": 4, "hydrogen_bonds_taken_from_them": 5, "ωB97M-V_charge_on_them_e": 0.04, "B3LYP-D4_bonds_to_the_centre_Å": {"O": [1.741, 1.744], "OH": [1.932, 1.949], "H₂O": [2.291, 2.396]}, "ωB97M-V_chemical_potential_less_that_with_no_outer_waters_kJ_per_mol": 10.9}, {"hydrogen_bonds_given_to_the_outer_waters": 6, "hydrogen_bonds_taken_from_them": 6, "ωB97M-V_charge_on_them_e": 0.17, "B3LYP-D4_bonds_to_the_centre_Å": {"O": [1.741, 1.758], "OH": [1.93, 1.941], "H₂O": [2.297, 2.316]}, "ωB97M-V_chemical_potential_less_that_with_no_outer_waters_kJ_per_mol": -12.2}]}, {"species": "H₃PO₄", "spin": "singlet", "the_ligands'_movable_protons_are_on": {"phosphoryl O": 3}, "most_positive_proton": {"on": "O", "ωB97M-V_charge_e": 0.447, "B3LYP-D4_bond_length_Å": 0.974}, "ωB97M-V_most_negative_donor's_charge_e": -1.07, "ωB97M-V_levels_eV": {"highest filled": -11.411, "lowest empty": 0.732}, "ωB97M-V_dipole_D": 5.22, "ωB97M-V_SMD_solvation_energy_kJ_per_mol": -77.8, "CCSD_T1_diagnostic": 0.0125, "B3LYP-D4_zero_point_energy_kJ_per_mol": 125.3, "symmetry_number": 1, "searched": {"relaxations by the learned potential": 176, "constitutions ranked by DFT": 1, "forms that DFT began to relax": 5}, "its_clusters_with_outer_waters": [{"hydrogen_bonds_given_to_the_outer_waters": 3, "hydrogen_bonds_taken_from_them": 3, "ωB97M-V_charge_on_them_e": 0.23, "ωB97M-V_chemical_potential_less_that_with_no_outer_waters_kJ_per_mol": -22.8}, {"hydrogen_bonds_given_to_the_outer_waters": 3, "hydrogen_bonds_taken_from_them": 5, "ωB97M-V_charge_on_them_e": 0.2, "ωB97M-V_chemical_potential_less_that_with_no_outer_waters_kJ_per_mol": -31.6}, {"hydrogen_bonds_given_to_the_outer_waters": 3, "hydrogen_bonds_taken_from_them": 4, "ωB97M-V_charge_on_them_e": 0.23, "ωB97M-V_chemical_potential_less_that_with_no_outer_waters_kJ_per_mol": -32.0}]}, {"species": "[WO₂(H₂PO₄)(OH)(H₂O)₂]", "spin": "singlet", "coordination_number": 6, "shape": "distorted octahedral", "opposite_each_other": ["H₂O and O", "H₂O and O", "OH and phosphoryl O of H₂PO₄"], "bonds_to_the_centre": [{"donor": "phosphoryl O of H₂PO₄", "B3LYP-D4_lengths_Å": [2.014], "ωB97M-V_bond_orders": [0.53]}, {"donor": "O", "B3LYP-D4_lengths_Å": [1.729, 1.73], "ωB97M-V_bond_orders": [1.71, 1.69]}, {"donor": "OH", "B3LYP-D4_lengths_Å": [1.916], "ωB97M-V_bond_orders": [0.82]}, {"donor": "H₂O", "B3LYP-D4_lengths_Å": [2.323, 2.339], "ωB97M-V_bond_orders": [0.22, 0.22]}], "ωB97M-V_charges_e": {"W": 2.06, "H₂PO₄": -0.56, "O, on average": -0.69, "OH": -0.39, "H₂O, on average": 0.13}, "the_ligands'_movable_protons_are_on": {"phosphoryl O": 2}, "most_positive_proton": {"on": "O", "ωB97M-V_charge_e": 0.448, "B3LYP-D4_bond_length_Å": 0.974}, "ωB97M-V_levels_eV": {"highest filled": -10.955, "lowest empty": 0.556}, "ωB97M-V_dipole_D": 19.78, "ωB97M-V_SMD_solvation_energy_kJ_per_mol": -237.2, "CCSD_T1_diagnostic": 0.0191, "B3LYP-D4_zero_point_energy_kJ_per_mol": 284.0, "symmetry_number": 1, "searched": {"relaxations by the learned potential": 660, "constitutions ranked by DFT": 64, "forms that DFT began to relax": 16}, "other_forms": [{"form": "[WO₂(H₃PO₄)(OH)₂(H₂O)]", "spin": "singlet", "shape": "octahedral", "donors": {"phosphoryl O of H₃PO₄": 1, "OH": 2, "O": 2, "H₂O": 1}, "the_ligands'_movable_protons_are_on": {"phosphoryl O": 3}, "free_energy_above_it_with_no_outer_waters_kJ_per_mol": {"ωB97M-V": 7.6, "PBE0-D3(BJ)": 5.0, "r²SCAN-D4": 3.9, "LC-ωPBE-D3(BJ)": 7.5}}, {"form": "[WO(H₂PO₄)(OH)₃(H₂O)]", "spin": "singlet", "shape": "octahedral", "donors": {"phosphoryl O of H₂PO₄": 1, "O": 1, "OH": 3, "H₂O": 1}, "the_ligands'_movable_protons_are_on": {"phosphoryl O": 2}, "free_energy_above_it_with_no_outer_waters_kJ_per_mol": {"ωB97M-V": 9.4, "PBE0-D3(BJ)": 4.6, "r²SCAN-D4": 1.3, "LC-ωPBE-D3(BJ)": 6.5}}], "B3LYP-D4_harmonic_wavenumbers_cm⁻¹": "17 38 54 111 135 153 172 184 191 200 215 247 272 284 286 297 306 309 328 360 379 409 429 461 492 532 593 613 617 744 799 837 893 906 964 1002 1026 1049 1244 1572 1603 3562 3735 3739 3746 3775 3785 3816", "B3LYP-D4_atoms_Å": "W 0.000 0.000 0.000; O -0.112 -1.950 -0.490; P -1.072 -3.023 -1.034; O -0.336 -4.418 -0.868; O -2.246 -2.991 0.055; O -1.540 -2.886 -2.424; O 1.463 0.368 -0.846; O -1.262 0.542 -1.051; O 0.090 1.404 1.300; O -1.678 -0.679 1.481; O 1.218 -1.102 1.643; H -3.049 -3.492 -0.170; H -1.375 -0.864 2.386; H -0.707 1.617 1.813; H 0.996 -2.039 1.777; H -2.120 -1.500 1.174; H 0.012 -4.609 0.022; H 1.209 -0.690 2.523", "forms_compared_with_outer_waters": {"about": "Each is from its own search, and as DFT left it. Their free energies are by ωB97M-V and the learned potential's vibrations, and are unsure by about 10 kJ/mol. ", "forms": [{"form": "[WO₂(H₂PO₄)(OH)(H₂O)₂]", "spin": "singlet", "shape": "octahedral", "donors": {"phosphoryl O of H₂PO₄": 1, "O": 2, "OH": 1, "H₂O": 2}, "the_ligands'_movable_protons_are_on": {"phosphoryl O": 2}, "free_energy_kJ_per_mol": 0}, {"form": "[WO₂(H₃PO₄)(OH)₂(H₂O)]", "spin": "singlet", "shape": "octahedral", "donors": {"phosphoryl O of H₃PO₄": 1, "OH": 2, "O": 2, "H₂O": 1}, "the_ligands'_movable_protons_are_on": {"phosphoryl O": 3}, "free_energy_kJ_per_mol": 9}]}, "its_clusters_with_outer_waters": [{"hydrogen_bonds_given_to_the_outer_waters": 6, "hydrogen_bonds_taken_from_them": 6, "ωB97M-V_charge_on_them_e": 0.27, "B3LYP-D4_bonds_to_the_centre_Å": {"phosphoryl O of H₂PO₄": [2.003], "O": [1.743, 1.744], "OH": [1.897], "H₂O": [2.23, 2.317]}, "ωB97M-V_chemical_potential_less_that_with_no_outer_waters_kJ_per_mol": -33.0}], "the_first_cluster's_B3LYP-D4_atoms_Å": "W 0.000 0.000 0.000; O -0.749 -1.835 -0.290; P -1.808 -2.934 -0.069; O -1.032 -4.237 0.344; O -2.619 -2.430 1.187; O -2.665 -3.206 -1.258; O 1.611 -0.351 -0.568; O -0.804 0.680 -1.390; O 0.391 1.584 0.968; O -1.980 0.187 1.190; O 0.397 -0.996 1.956; H -3.597 -2.748 1.320; H -1.842 0.536 2.113; H -0.318 2.259 1.192; H 0.589 -1.963 2.070; H -2.389 -0.705 1.298; H -0.310 -4.082 1.037; H 0.770 -0.454 2.694; O 1.298 0.962 3.568; H 2.252 0.699 3.628; H 1.215 1.428 2.711; O -2.663 -0.847 -2.874; H -2.647 -1.702 -2.394; H -1.982 -0.306 -2.421; O -3.511 2.099 -0.079; H -2.999 1.356 0.315; H -3.014 2.335 -0.877; O -1.540 1.245 3.635; H -2.081 0.972 4.391; H -0.611 1.070 3.886; O -1.498 3.314 1.720; H -2.261 3.114 1.142; H -1.670 2.795 2.533; O 3.317 -3.789 1.189; H 3.563 -2.834 1.111; H 3.958 -4.169 1.810; O -4.974 0.182 -1.751; H -4.645 0.832 -1.098; H -4.156 -0.121 -2.215; O -5.045 -3.125 1.458; H -5.506 -2.530 2.071; H -5.347 -2.862 0.543; O 3.783 -1.092 0.948; H 4.572 -0.878 0.426; H 3.018 -0.793 0.398; O -5.379 -2.506 -1.115; H -4.449 -2.794 -1.256; H -5.342 -1.531 -1.251; O 0.819 -3.644 2.093; H 1.765 -3.773 1.792; H 0.747 -4.060 2.965; O 3.882 0.089 3.452; H 4.072 -0.623 4.081; H 3.864 -0.349 2.567"}], "run_times": ["a search by a learned potential (OrbMol-v2, with a cheap continuum), with single points by B3LYP-D4 in C-PCM water in PySCF, 3 runs (3 to 13 atoms): 18 to 95 s each on 8 vCPUs (AMD EPYC, Intel Xeon).", "relaxation of the likeliest forms by B3LYP-D4 in C-PCM water, in PySCF, 4 runs (13 to 18 atoms): 182 to 917 s each on 8 vCPUs (AMD EPYC).", "a search by a learned potential (OrbMol-v2, with a cheap continuum), with single points and forces by B3LYP-D4 in C-PCM water in PySCF (16 atoms): 152 s on 8 vCPUs (AMD EPYC).", "relaxation of the likeliest forms by B3LYP-D4 in C-PCM water, in PySCF, 2 runs (3 to 8 atoms): 17 to 136 s each on 4 vCPUs (AMD EPYC).", "vibrations by B3LYP-D4 in C-PCM water, in PySCF, 4 runs (3 to 10 atoms): 5 to 236 s each on 4 vCPUs (AMD EPYC).", "def2-TZVPD single points in PySCF, in four functionals in SMD water, and in ωB97M-V also in C-PCM and a vacuum, 15 runs (3 to 18 atoms): 11 to 1,054 s each on 4 vCPUs (AMD EPYC, Intel Xeon).", "vibrations by B3LYP-D4 in C-PCM water, in PySCF, 4 runs (13 to 18 atoms): 216 to 461 s each on 16 vCPUs (AMD EPYC, Intel Xeon).", "a search for forms with more bound waters by a learned potential (OrbMol-v2, with a cheap continuum), with single points by B3LYP-D4 in C-PCM water in PySCF, 2 runs (16 to 21 atoms): 46 to 75 s each on 8 vCPUs (AMD EPYC).", "a search of outer waters by a learned potential (OrbMol-v2, with a cheap continuum), 8 runs (44 to 54 atoms): 655 to 1,174 s each on 32 vCPUs (AMD EPYC).", "relaxation with outer waters by B3LYP-D4 in C-PCM water, in PySCF, 13 runs (44 to 54 atoms): 546 to 1,935 s each on 16 vCPUs (AMD EPYC, Intel Xeon).", "a search of outer waters by a learned potential (OrbMol-v2, with a cheap continuum), with a closed-shell stand-in for the centre, 5 runs (49 to 54 atoms): 767 to 1,795 s each on 32 vCPUs (AMD EPYC, Intel Xeon).", "vibrations with outer waters by B3LYP-D4 in C-PCM water, in PySCF, 12 runs (44 to 54 atoms): 1,237 to 2,264 s each on 32 vCPUs (AMD EPYC, Intel Xeon).", "def2-TZVPD single points in PySCF, in three functionals in SMD water, 6 runs (44 to 49 atoms): 518 to 1,209 s each on 16 vCPUs (AMD EPYC, Intel Xeon).", "a search by a learned potential (OrbMol-v2, with a cheap continuum), with single points by B3LYP-D4 in C-PCM water in PySCF (21 atoms): 151 s on 16 vCPUs (Intel Xeon).", "a search by a learned potential (OrbMol-v2, with a cheap continuum), with single points and forces by B3LYP-D4 in C-PCM water in PySCF, 2 runs (21 atoms): 344 to 403 s each on 16 vCPUs (AMD EPYC).", "def2-TZVPD single points in PySCF, in three functionals in SMD water, 2 runs (54 atoms): 869 to 1,241 s each on 32 vCPUs (AMD EPYC, Intel Xeon)."]}